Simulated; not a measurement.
{"formula": "Eu2Mg3H10", "space_group": "C2/m", "property": "effective masses", "method": {"name": "r²SCAN without spin–orbit coupling or phonons, as the bare bands' conductivity masses, averaged over each edge's carriers at 300 K", "program": "The DFT code and BoltzTraP2 26.3.1", "known_error": "We have no test on magnets or on bands as narrow as its holes', whose masses depend strongly on the functional, and whose real carriers often hop as small polarons."}, "notes": ["A carrier's mass is the harmonic mean over directions.", "The distance to the next band is the least at one k-point, among the states within 0.1 eV of the edge.", "A density-of-states mass is that of one band with both spins which would hold as many carriers.", "Spin–orbit coupling on its heavy atoms can change the masses markedly.", "The moments are held in their order, which a real crystal may have lost at 300 K. Another order, even of nearly the same energy, can halve or double a heavy mass.", "r²SCAN puts europium's filled 4f states too high, so the holes here may be theirs where a real crystal's aren't.", "Coordinates of k are in the reciprocal axes of the conventional cell.", "The remaining notes are on the crystal's structure and ground state.", "The measured crystal that matches it was made under high pressure, and may be only metastable at normal pressure.", "r²SCAN can make the volume of a compound of divalent Eu 5% too small.", "r²SCAN puts europium's filled 4f states too high, so the real gap may be much wider than r²SCAN's.", "r²SCAN can choose the wrong magnetic order, or give one to a crystal that really has none."], "caution": "Some of these results are doubtful; see the notes after them.", "structure": {"cell": {"a": 17.378, "b": 5.62, "c": 7.246, "beta": 110.93}, "sites": [["Eu", "4i", 0.1165, 0, 0.722], ["Eu", "4i", 0.2231, 0, 0.3186], ["Mg", "4g", 0, 0.2415, 0], ["Mg", "4i", 0.3245, 0, 0.9755], ["Mg", "4i", 0.4248, 0, 0.5524], ["H", "4e", 0.25, 0.25, 0], ["H", "4h", 0, 0.2642, 0.5], ["H", "4i", 0.0118, 0, 0.1919], ["H", "4i", 0.2597, 0, 0.702], ["H", "4i", 0.3638, 0, 0.2579], ["H", "4i", 0.4808, 0, 0.823], ["H", "8j", 0.1151, 0.2244, 0.0337], ["H", "8j", 0.1542, 0.2526, 0.4817]], "relaxed_in": "r²SCAN", "starting_structure": "a measured one, of the deuterated compound, from the Crystallography Open Database"}, "values": {"electron_mass_mₑ": 0.69, "electron_masses_by_direction_mₑ": {"along b": 0.52, "at 10° from the normal to the bc plane": 0.67, "at 10° from c": 1.1}, "electron_density_of_states_mass_mₑ": 0.44, "effective_density_of_conduction_states_at_300_K_per_cm3": 7.4e+18, "conduction_bottom_at": "zone-boundary point k = (0, 0, 0.5)", "distance_to_the_next_conduction_band_of_its_spin_eV": 0.63, "distance_to_the_conduction_bottom_of_the_other_spin_eV": 0.45, "hole_mass_mₑ": 7.7, "hole_masses_by_direction_mₑ": {"along b": 5.9, "at 4° from c": 6.2, "at 4° from the normal to the bc plane": 16}, "hole_density_of_states_mass_mₑ": 4.2, "effective_density_of_valence_states_at_300_K_per_cm3": 2.2e+20, "valence_top_at": "zone-boundary point k = (0, 0, 0.5)", "distance_to_the_next_valence_band_of_its_spin_eV": 0.0, "distance_to_the_valence_top_of_the_other_spin_eV": 2.49}, "ground_state": {"method": "r²SCAN", "program": "dft", "energy_above_hull_meV_per_atom": 14, "magnetic_order": "ferromagnetic"}, "notes_on_the_results": {"notes": ["The gap of these bands, 0.63 eV, is well under HSE06's, 2.18, so their edges may be other states than the real ones, or have other shapes."]}, "run_times": {"this_property": ["r²SCAN single point with band energies, 5 runs (30 atoms, 128 k-points, spin-polarised): from 35 s (bands at 50 k-points) to 68 s (bands at 320 k-points) on 16 vCPUs (AMD EPYC), summing to 4.0 min.", "BoltzTraP2, band interpolation and Boltzmann transport (30 atoms, 31 bands, 567 irreducible k-points): 14 s on 4 vCPUs (AMD EPYC).", "Together these used 66 vCPU-minutes."]}}